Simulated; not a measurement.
{"formula": "HgAl2Se4", "space_group": "I-4", "property": "point defect", "of": {"defect": "Si on Al's site", "site": ["Al", "2c", 0, 0.5, 0.25]}, "method": {"name": "HSE06 supercell at one k-point, with the atoms held where r²SCAN left them after a search in PBEsol, and corrected for its size", "program": "VASP 6.6.1, with our DFT code for the band gap and the permittivities, and pydefect 0.10.1 for the correction"}, "notes": ["Charges from +1 to −1 were calculated, in a supercell of 56 atoms whose images lie 11.6 Å apart. There, at one mean-value k-point, away from Γ, VASP relaxed twelve defect structures with PBEsol, and then, with r²SCAN, the best at each charge that the defect held. A relaxation stops, often at its first step in the second functional, once it is predicted to gain under 4 meV more in the first or 8 meV in the second, and that gain is counted. One that runs out of steps may have up to 50 meV left. The size correction (after Kumagai and Oba) uses a static permittivity of 10.0 to 11.5 by axis. Of two sites it is on the one that is lowest at a charge of +1, by 0.00 eV in PBEsol. Its other charges were started only there, and on another site its levels may differ.", "Only the nearest neighbours are listed, so longer bonds may be left out.", "The remaining notes are on the crystal's structure and ground state.", "The gap in r²SCAN is typically 20 to 30% too narrow, by our tests.", "With spin–orbit coupling a gap in r²SCAN is usually too narrow, so it needn't be nearer the real one than the gap without."], "caution": "Some of these results are doubtful; see the notes after them.", "structure": {"cell": {"a": 5.811, "c": 10.819}, "sites": [["Hg", "2a", 0, 0, 0], ["Al", "2b", 0, 0, 0.5], ["Al", "2c", 0, 0.5, 0.25], ["Se", "8g", 0.2279, 0.2307, 0.6377]], "relaxed_in": "r²SCAN", "starting_structure": "a measured one from the Crystallography Open Database"}, "values": {"host_band_gap_eV": 2.41, "stable_charges": [1, 0], "transition_levels": [{"charges": "+1/0", "above_valence_band_eV": 2.39, "below_conduction_band_eV": 0.02, "kind": "shallow donor"}]}, "ground_state": {"method": "r²SCAN", "program": "our DFT code", "energy_above_hull_meV_per_atom": 0, "magnetic_order": "none"}, "notes_on_the_results": {"notes": ["VASP then ran HSE06 on two of the defect's structures and on the perfect cell, with the atoms held. Those are the states that were stable in r²SCAN or might become so, and the hybrid hasn't tested any other charge. The valence-band top is the perfect cell's highest level, moved by r²SCAN's step from its k-point to the true top, and the gap of 2.4 eV is HSE06's by our DFT code. These values leave out spin–orbit coupling, which narrows the ground state's gap by 0.12 eV.", "As the Fermi level rises through the gap, the defect's charge goes from +1 to 0. (+1/0) is shallow: no deeper state of its electron was found, and a hydrogen-like model with a calculated band mass of 0.21 free-electron masses binds it by roughly 0.024 eV. No negative state was found to be stable in the gap.", "Counting from the valence-band top, the study from r²SCAN's energies, in the same gap, has (+1/0) shallow, about 0.024 eV from the conduction-band bottom by a hydrogen-like model.", "At a charge of +1, it has 4 Se at 2.30 Å, where Al had 4 Se at 2.40 Å.", "In HSE06 some of the charge is in a band at a charge of 0, so that state is left out.", "These further numbers aren't settled. A state at a charge of 0 isn't counted, since some of the charge is in a band. If it is counted, then by HSE06's own states, at +1 and 0, (+1/0) lies 0.41 eV inside the conduction band. The energy of so spread an electron depends on the cell. At its one k-point, the perfect crystal's lowest empty level lies 0.70 eV above the conduction-band bottom, and the electron gains up to 0.09 eV by exchange with itself.", "A shallow level's depth isn't the hybrid's own, since the model takes its mass and permittivity from the study in r²SCAN. HSE06 often makes so wide a gap too narrow, by a few tenths of an eV or, in the widest, by over 2 eV, so levels may lie further from one edge or both than is given, and one just inside the true gap may be missed.", "The remaining notes are on the crystal's structure and ground state.", "Learned potentials relaxed some other structures of this formula and put them higher, and DFT didn't calculate them, so one may still be lower."], "on_the_method": {"known_error": "Twenty donors' levels were 0.13 eV from measured ones on average, but the eight deeper than 0.1 eV were 0.3 off and the worst 1.2."}}, "run_times": {"this_property": ["Our DFT code, r²SCAN single point (7 atoms, 4×4×4 k-mesh): 8 s on 4 vCPUs (Intel Xeon).", "Our DFT code, HSE06 single point with band energies (7 atoms, 4×4×4 k-mesh, bands at 1 k-point): 36 s on 16 vCPUs (Intel Xeon).", "Our DFT code, r²SCAN single point with band energies (7 atoms, 5×5×5 k-mesh, bands at 4 k-points): 9 s on 4 vCPUs (Intel Xeon).", "Our DFT code, r²SCAN DFPT Γ-point phonons, permittivity and Born charges with their ground state (7 atoms, 75 k-points, 7×7×7 k-mesh for the density and further k-points of its own for the field's response): 49 s on 16 vCPUs (AMD EPYC).", "pydefect, finite-size charge corrections, 15 runs: 2 to 3 s each on 4 vCPUs, summing to 32 s.", "Its runs, timed or not, include those on the perfect crystal, and the semilocal search for the defect's structures."]}}